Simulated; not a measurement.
{"formula": "YbAgSi", "space_group": "P-62m", "property": "orbital make-up of the electronic states", "method": {"name": "r²SCAN, with Löwdin's projections of the states", "program": "our DFT code", "known_error": "In our tests on 61 crystals, our DFT code and VASP agreed within 0.05 eV on a centre and 1 point on a share nine times in ten, but another choice of orbitals often changes a share by 10 to 60% of itself, and typically moves a centre by 0.1 eV, or by 0.3 for an early metal's d and 0.7 for a metal's p."}, "notes": ["Our DFT code projects the states on free atoms' orbitals, made orthogonal by Löwdin's method, and our own script averages over energy, so counts and shares are approximate.", "A shell's centre is the mean energy of the middle 80% of its filled states, over all its element's atoms, and its marks are the means around their 10% and 90% points. Its count includes its share of the bonds, so a formally empty shell has one too.", "Energies are from the Fermi level, and states are counted down to −12 eV, or −17 for Yb 5d and Si 3p. A shell may have gaps between its marks, so its centre is a mean and needn't be a level. Weight in a distant band can pull a mark far out, and the centre too.", "Densities of states are of both spins, and are converged to about 5%, except beside narrow peaks and in dips. Those at the Fermi level are averaged over about 0.1 eV, so beside a steep edge they take in its tail.", "The rest of the states lies in shells that aren't named, such as most elements' outer s, or in no orbital, as between the atoms. Most metals' empty p shells aren't projected on, so their neighbours' counts and shares take in part of that weight.", "The d shell of Yb is wide enough to take in part of the neighbours' states, so its weight in the filled states and at the Fermi level can be too high.", "These states are calculated without spin–orbit coupling, which would split Yb 4f.", "The remaining notes are on the crystal's structure and ground state.", "A real form can lie above another if it is made at high pressure or temperature. DFT can also misrank two forms, as r²SCAN puts rutile above anatase, and hcp Co above bcc.", "r²SCAN binds trivalent Yb too weakly, by about 0.6 eV for each Yb atom beyond its usual error, and divalent YbCl₂ by 0.4, in our tests against measurement. It also puts Yb's filled 4f levels too high, which narrows the gap of a compound of divalent Yb or closes it."], "caution": "The crystal's structure or ground state is in some doubt; see the notes after the results.", "structure": {"cell": {"a": 6.981, "c": 4.219}, "sites": [["Yb", "3f", 0.4232, 0, 0], ["Ag", "3g", 0.7538, 0, 0.5], ["Si", "1a", 0, 0, 0], ["Si", "2d", "1/3", "2/3", 0.5]], "relaxed_in": "r²SCAN", "starting_structure": "a measured one from the Crystallography Open Database"}, "values": {"filled_shells": {"Yb 5d": {"electrons_per_atom": 2.1, "centre_eV": -3.1, "lower_mark_eV": -8.1, "upper_mark_eV": -0.4}, "Yb 4f": {"electrons_per_atom": 13.5, "centre_eV": -0.76, "lower_mark_eV": -1.1, "upper_mark_eV": -0.4}, "Ag 4d": {"electrons_per_atom": 9.7, "centre_eV": -5.09, "lower_mark_eV": -5.9, "upper_mark_eV": -3.9}, "Si 3p": {"electrons_per_atom": 3.1, "centre_eV": -2.21, "lower_mark_eV": -5.5, "upper_mark_eV": -0.4}}, "states_at_the_fermi_level_per_eV_per_atom": 1.74, "mean_states_per_eV_per_atom_in_ranges_from_the_fermi_level": {"−1.5 to 0 eV": 3.55, "−0.3 to 0 eV": 1.33, "0 to 0.3 eV": 0.84, "0 to 1.5 eV": 0.27}, "shares_at_the_fermi_level_percent": {"Yb 4f": 74, "Si 3p": 13, "Yb 5d": 9, "Ag 4d": 2, "the rest": 2}, "states_at_the_fermi_level_per_eV_per_atom_of_its_element": {"Yb 5d": 0.46, "Yb 4f": 3.84, "Ag 4d": 0.12, "Si 3p": 0.69}}, "ground_state": {"method": "r²SCAN", "program": "our DFT code", "energy_above_hull_meV_per_atom": 19, "magnetic_order": "ferromagnetic", "kind_of_order_is_decided_in_this_method": false}, "notes_on_the_results": {"notes": ["Within 1.5 eV of the Fermi level the density of states, per eV and atom and averaged over about 0.1 eV, is highest (11.48) at −0.85 eV. It stays above half of that from −0.97 to −0.73 eV. Within 1.5 eV of the Fermi level it is lowest (0.059) at +0.90 eV.", "The remaining notes are on the crystal's structure and ground state.", "Another structure of this formula, one built by analogy with a form of YbAgSn, in space group P-6m2, lies 16 meV per atom below the crystal.", "The magnetic order is undecided, since the lowest states are too close to rank with confidence. DFT often gives a metal weak moments that the real one lacks, so this one's may not be real.", "Spin–orbit coupling takes the ground state's density of states at the Fermi level from 1.74 to 2.17 per eV per atom. So large a change may come from a sharp peak, and is then unreliable.", "Spin–orbit coupling takes the ground state's largest spin moment from 0.40 to 0.25 μB."]}, "run_times": {"this_property": ["Our DFT code, r²SCAN single point with density of states (9 atoms, 324 k-points, 1,936-point k-mesh for the density of states, spin-polarised): 84 s on 16 vCPUs (AMD EPYC)."]}}